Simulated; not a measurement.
{"formula": "CaAg2MnBr6", "space_group": "R-3", "property": "relaxed structure and formation energy", "method": {"name": "r²SCAN+U+rVV10 (U = 1.7 eV on Mn)", "program": "dft", "known_error": "On oxides and halides with a U in our tests, it missed measured formation enthalpies by 0.03 eV per atom and volumes by 2% on average. Its competing phases and elements may have used any of our builds. Put on one zero, their energies agreed within 0.13 meV per atom in nine of ten, but about one magnetic run in fifty ended in another state."}, "notes": ["A learned potential took the relaxation's first steps, and DFT finished it. No distortion of lower symmetry was looked for, except any that an order of spins or orbitals brings, so the crystal may be unstable against one.", "The hull is built from a list of measured and predicted phases of these elements, in the same method. Most of those were relaxed by a learned potential and then loosely by DFT, which in a few left the potential's cell as it was.", "The energies of the metals with a U, and of O₂, F₂ and Cl₂, each have a shift that is fitted to measured formation enthalpies.", "Our list of phases has no other structure of this formula, so none was compared.", "Its gap is called direct or indirect in the zone of the magnetic cell, which is twice as large as the crystal's primitive cell and folds its bands.", "In our tests on five chlorides and bromides, the gap in r²SCAN with a U was up to 1.5 eV too narrow.", "r²SCAN+U+rVV10 can choose the wrong magnetic order, or give one to a crystal that really has none."], "caution": "Some of these results are doubtful; see the notes after them.", "structure": {"cell": {"a": 6.983, "c": 19.555}, "sites": [["Ag", "6c", 0, 0, 0.1811], ["Ca", "3a", 0, 0, 0], ["Mn", "3b", 0, 0, 0.5], ["Br", "18f", 0.0129, 0.3593, 0.247]], "relaxed_in": "r²SCAN+U+rVV10 (U = 1.7 eV on Mn)", "before_relaxation": {"source": "a calculated one from the Alexandria database", "space_group": "R-3", "cell": {"a": 7.119, "c": 19.773}, "sites": [["Ag", "6c", 0, 0, 0.1888], ["Ca", "3a", 0, 0, 0], ["Mn", "3b", 0, 0, 0.5], ["Br", "18f", 0.0118, 0.3663, 0.2451]]}}, "values": {"formation_energy_eV_per_atom": -1.209, "energy_above_hull_meV_per_atom": 33, "band_gap_eV": 3.26, "gap_is_direct": false, "least_direct_gap_eV": 3.33, "density_g_per_cm3": 4.77, "volume_Å3_per_atom": 27.52, "magnetic_order": "antiferromagnetic", "kind_of_order_is_decided_in_this_method": false, "net_moment_μB_per_formula_unit": 0.0, "dimensions_of_bonding": 3, "is_polar": false, "nearest_neighbours_Å": {"Mn–Br": 2.7, "Ag–Br": 2.78, "Ca–Br": 2.88}, "neighbours": {"Ag": "6 Br (3 at 2.78 and 3 at 2.98 Å) [AgBr₆ octahedron, angles 83 to 100°]", "Ca": "6 Br at 2.88 Å [CaBr₆ octahedron]", "Mn": "6 Br at 2.70 Å [MnBr₆ octahedron]", "Br": "1 Mn at 2.70 Å, 2 Ag at 2.78 and 2.98 Å and 1 Ca at 2.88 Å"}, "shortest_distances_of_other_pairs_Å": {"Ag–Ca": 3.54}, "lowest_mixture_of_other_formulas": [{"formula": "AgBr", "space_group": "Fm-3m", "share_of_atoms": 0.4, "formation_energy_eV_per_atom": -0.436, "structure_is_from": "the Materials Project"}, {"formula": "CaBr2", "space_group": "R-3m", "share_of_atoms": 0.3, "formation_energy_eV_per_atom": -2.298, "structure_is_from": "Alexandria"}, {"formula": "MnBr2", "space_group": "P-3m1", "share_of_atoms": 0.3, "formation_energy_eV_per_atom": -1.26}], "energy_above_that_mixture_meV_per_atom": 33}, "notes_on_the_results": {"notes": ["The lowest orders that were compared lie within 1 meV per magnetic atom of each other, so in this method the crystal would order only below about 10 K, if at all, unless other pairs of spins couple more strongly.", "Through its 6 Br, Ag shares a face with 1 Ca, edges with 3 Ag and 3 Mn, and corners with 3 Ca. Through its 6 Br, Ca shares faces with 2 Ag, and corners with 6 Ag and 6 Mn. Through its 6 Br, Mn shares edges with 6 Ag, and corners with 6 Ca.", "The formation energy is relative to fcc Ag, fcc Ca, Mn's fitted energy and solid Br₂.", "The CaBr₂ in the mixture lies 7 meV per atom below a measured form, which is in space group Pnnm (COD 4031227).", "The magnetic order is undecided, since the lowest states are too close to rank with confidence.", "The gap depends on the order: in r²SCAN+U+rVV10 and on the same k-points, another state, with a net moment of 5.0 μB per formula unit, has a gap that is 0.12 eV narrower.", "Occupations of the d shells' natural orbitals, out of 1 for each spin, with U = 1.7 eV on Mn: Mn, majority 1.00 × 5 and minority 0.09 × 2, 0.02 × 3."]}, "run_times": {"relaxation_and_ground_state": ["The learned potential PET-OMat, first guess at the structure, which DFT may not use (10 atoms): 13 s on 4 vCPUs (Intel Xeon).", "r²SCAN+U+rVV10 single point, 3 runs (10 atoms, spin-polarised): from 8 s (50 k-points, light settings) to 20 s (50 k-points) on 4 vCPUs (Intel Xeon), summing to 37 s.", "r²SCAN+U+rVV10 single point, 6 runs (spin-polarised): from 8 s (10 atoms, 162 k-points) to 27 s (20 atoms, 100 k-points) on 16 vCPUs (Intel Xeon), summing to 1.7 min.", "r²SCAN+U+rVV10 relaxation (10 atoms, 50 k-points, spin-polarised, 5 steps): 13 s on 16 vCPUs (Intel Xeon).", "r²SCAN+U+rVV10 single point with band energies, 2 runs (20 atoms, 100 k-points, spin-polarised): 61 s (bands at 52 k-points) and 2.1 min (bands at 88 k-points) on 16 vCPUs (Intel Xeon).", "Together these used 84 vCPU-minutes."]}}